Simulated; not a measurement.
{"formula": "In3GaAs4", "space_group": "P-43m", "property": "surface energy and band edges", "of": {"face": "(1 1 1)", "terminations": ["As, with 3 As at 0.15 Å beneath it as cut", "In3Ga, with 3 As at 0.83 Å beneath it as cut"]}, "method": {"name": "r²SCAN+rVV10 on a slab", "program": "dft"}, "notes": ["The cut breaks 4.9 In–As (2.62 Å) and 1.6 Ga–As (2.48 Å) bonds per nm², for the two new faces together.", "The slab's two sides differ, so its energy and stress are their means, and any pair of numbers is in the order of the terminations.", "The slab is bare and stoichiometric. A learned potential (PET-OMat) chose its cut."], "caution": "Some of these results are doubtful; see the notes after them.", "structure": {"cell": {"a": 5.973}, "sites": [["In", "3c", 0, 0.5, 0.5], ["Ga", "1a", 0, 0, 0], ["As", "4e", 0.2395, 0.2395, 0.2395]], "relaxed_in": "r²SCAN+rVV10", "starting_structure": "an ordered model of a disordered alloy, made by putting other elements into a structure from the Materials Project or the Crystallography Open Database and relaxing it with the learned potential PET-OMat", "slab": {"atoms": 40, "thickness_A": 17.2, "surface_cell": {"a": 8.45, "b": 8.45, "gamma": 60.0}}}, "values": {"mean_surface_energy_J_per_m2": null, "ionisation_energy_eV": null, "electron_affinity_eV": null}, "ground_state": {"method": "r²SCAN+rVV10", "program": "dft", "energy_above_hull_meV_per_atom": 15, "magnetic_order": "none"}, "notes_on_the_results": {"notes": ["As cut, the slab seems to have an electric field inside, from a polar cut or from charge that passes between its sides, and it wasn't relaxed. Another termination of this face needn't have one. Such a field tilts a slab's levels, and makes its energy depend on its thickness. So its figures are unreliable, and none is given as a value.", "The remaining notes are on the crystal's structure and ground state.", "In r²SCAN+rVV10, a gap as narrow as this crystal's is often half the real one, or less."], "on_the_method": {"known_error": "None applies, since it gives no value."}}, "run_times": {"this_property": ["The learned potential PET-OMat, first guess at the structure, which DFT may not use (8 atoms): 10 s on 4 vCPUs (AMD EPYC).", "The learned potential PET-OMat, screening and relaxations of candidate slabs, 4 runs (at most 128 atoms): from 49 s (1 face) to 4.0 min (9 faces) on 16 vCPUs, summing to 7.5 min.", "r²SCAN+rVV10 single point, 20 runs: from 13 s (24 atoms, 25 k-points, cell with vacuum) to 8.3 min (96 atoms, 25 k-points, cell with vacuum) on 16 vCPUs (AMD EPYC), summing to 37 min.", "r²SCAN+rVV10 single point, 10 runs: from 7 s (8 atoms, 150 k-points) to 2.9 min (32 atoms, 15 k-points, cell with vacuum) on 4 vCPUs, summing to 10 min.", "r²SCAN+rVV10 relaxation in a fixed cell (24 atoms, 12 k-points, cell with vacuum, 4 steps): 1.8 min on 4 vCPUs (Intel Xeon 6975P-C).", "r²SCAN+rVV10 relaxation in a fixed cell, 9 runs (cell with vacuum): from 18 s (24 atoms, 16 k-points, 4 steps) to 6.7 min (96 atoms, 12 k-points, 6 steps) on 16 vCPUs, summing to 22 min.", "r²SCAN+rVV10 relaxation in a fixed cell (32 atoms, 8 k-points, cell with vacuum, 6 steps): 5 s on one H100 GPU.", "r²SCAN+rVV10 single point with band energies, 5 runs (cell with vacuum): from 32 s (32 atoms, 25 k-points, bands at 20 k-points) to 10 min (96 atoms, 25 k-points, bands at 14 k-points) on 16 vCPUs (AMD EPYC), summing to 21 min.", "r²SCAN+rVV10 single point with band energies (8 atoms, 5×5×5 k-mesh, bands at 1 k-point): 7 s on 4 vCPUs (AMD EPYC).", "HSE06 single point with band energies, 2 runs (8 atoms, 5×5×5 k-mesh): 21 s (bands at 1 k-point) and 75 s (bands at 3 k-points) on 16 vCPUs.", "HSE06 single point, 3 runs (cell with vacuum): from 4.9 min (24 atoms, 9 k-points) to 18 min (32 atoms, 6 k-points) on 16 vCPUs (AMD EPYC), summing to 32 min.", "HSE06 single point, 2 runs (64 atoms, 4 k-points, cell with vacuum): 2.1 to 2.7 h each on 32 vCPUs (Intel Xeon).", "Together these used 188 vCPU-hours and 5 s of an H100.", "These runs were for 6 cuts of its faces together."]}}